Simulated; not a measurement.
{"formula": "Lu2CCl2", "space_group": "R-3m", "property": "Seebeck coefficient against doping and temperature", "of": {"carriers": "holes"}, "method": {"name": "Boltzmann equation at a constant relaxation time, on HSE06's bands with spin–orbit coupling, as our own script fitted them to its levels and r²SCAN's", "program": "The DFT code and BoltzTraP2 26.3.1", "known_error": "In our only tests with gaps over 1 eV in r²SCAN, on three oxides and TiCoSb, whose gaps reach 2.2 eV, it fell short of all 14 measured coefficients, typically by a third. Our checks add no k-points between the lines that a note describes, so a value can occasionally be off by several times what they show, above all where many bands cross near an edge, as in a supercell."}, "notes": ["Each mass is that of one parabolic band with as many holes and the same conductivity or Seebeck coefficient.", "While one sign of carrier conducts, the coefficient depends on how the relaxation time changes with energy, and not on its length. The second set of values has scattering in proportion to the density of states, which in doped crystals missed measurements by more, nearly always falling short, and sometimes had the wrong sign.", "Doping only moves the Fermi level in the static crystal's bands, which is crude at 10²¹ per cm³. Phonon drag and polarons are left out, and whether the crystal can be so doped or so heated isn't calculated.", "The remaining notes are on the crystal's structure and ground state.", "The gap in r²SCAN+rVV10 is typically 20 to 30% too narrow, by our tests."], "caution": "Some of these results are doubtful; see the notes after them.", "structure": {"cell": {"a": 3.577, "c": 27.098}, "sites": [["Lu", "6c", 0, 0, 0.3809], ["C", "3a", 0, 0, 0], ["Cl", "6c", 0, 0, 0.2223]], "relaxed_in": "r²SCAN+rVV10", "starting_structure": "a calculated one from the Materials Project"}, "values": {"net_doping_per_cm3": [1e+18, 1e+19, 1e+20, 1e+21], "seebeck_coefficient_microvolt_per_K": {"300 K": [701, 503, 310, 152], "600 K": [816, 617, 420, 230], "900 K": [848, 651, 453, 254]}, "seebeck_coefficient_with_scattering_by_density_of_states_microvolt_per_K": {"300 K": [619, 423, 239, 91], "600 K": [758, 560, 366, 196], "900 K": [821, 631, 434, 247]}, "seebeck_coefficient_by_axis_microvolt_per_K": {"a": {"300 K": [703, 505, 311, 152], "600 K": [817, 618, 421, 231], "900 K": [848, 652, 453, 255]}, "c": {"300 K": [602, 404, 211, null], "600 K": [null, null, null, null], "900 K": [null, null, null, null]}}, "conductivity_over_relaxation_time_1e18_per_ohm_m_s": {"300 K": [0.011, 0.11, 1.1, 11], "600 K": [0.012, 0.12, 1.2, 13], "900 K": [0.013, 0.13, 1.3, 13]}, "conductivity_over_relaxation_time_by_axis_1e18_per_ohm_m_s": {"a": {"300 K": [0.016, 0.16, 1.6, 17], "600 K": [0.018, 0.18, 1.8, 19], "900 K": [0.019, 0.19, 1.9, 20]}, "c": {"300 K": [0.0006, 0.0059, 0.053, null], "600 K": [null, null, null, null], "900 K": [null, null, null, null]}}, "undoped_seebeck_coefficient_microvolt_per_K": {"900 K": -613}, "undoped_seebeck_coefficient_with_scattering_by_density_of_states_microvolt_per_K": {"900 K": -937}, "undoped_seebeck_coefficient_by_axis_microvolt_per_K": {"a": {"900 K": -614}, "c": {"900 K": null}}, "undoped_conductivity_over_relaxation_time_1e18_per_ohm_m_s": {"900 K": 0.00094}, "undoped_conductivity_over_relaxation_time_by_axis_1e18_per_ohm_m_s": {"a": {"900 K": 0.0014}, "c": {"900 K": null}}, "undoped_carriers_of_each_sign_per_cm3": {"900 K": 1.4e+16}, "fermi_level_below_the_valence_band_top_eV": {"300 K": [-0.13, -0.07, -0.01, 0.08], "600 K": [-0.34, -0.22, -0.09, 0.04], "900 K": [-0.56, -0.38, -0.2, 0.0]}, "conductivity_mass_in_electron_masses": {"300 K": [2.5, 2.5, 2.5, 2.5], "600 K": [2.3, 2.3, 2.3, 2.2], "900 K": [2.2, 2.2, 2.2, 2.1]}, "seebeck_mass_in_electron_masses": {"300 K": [5.0, 5.0, 5.1, 6.2], "600 K": [6.1, 6.1, 6.1, 6.2], "900 K": [5.3, 5.3, 5.2, 5.1]}, "highest_power_factor_over_relaxation_time_1e10_W_per_m_K2_s": {"300 K": 26, "600 K": 68, "900 K": 85}, "doping_at_that_power_factor_per_cm3": {"300 K": 1e+21, "600 K": 1e+21, "900 K": 1e+21}, "seebeck_coefficient_at_that_power_factor_microvolt_per_K": {"300 K": 152, "600 K": 230, "900 K": 254}, "gap_of_these_bands_eV": 1.68}, "ground_state": {"method": "r²SCAN+rVV10", "program": "dft", "energy_above_hull_meV_per_atom": 0, "magnetic_order": "none"}, "notes_on_the_results": {"notes": ["The bands are r²SCAN's, corrected by a fit to HSE06's own levels at 50 k-points. Near the edges the fit misses a point that is left out of it by about 2 meV, on average.", "The bands have a gap of 1.68 eV, against a gap of 1.17 eV in r²SCAN with spin–orbit coupling.", "Within 0.3 eV of their top, the valence bands have maxima at Γ (one valley), at Γ (one valley, 0.02 eV lower) and at the zone-boundary point k = (0.5, 0, 0.5) (3 valleys, 0.13 eV lower). Here k is in the reciprocal axes of the conventional cell. Valleys with a barrier of under 15 meV between them count as one. Where two bands cross, the interpolation can make the crossing look like a valley.", "The sums count the calculated bands' states within 1.2 eV of the band edges, with BoltzTraP2's limit on the Fermi function's argument (fd._FD_XMAX) set to 60. For the second set, our script finds the mean squared velocity at each energy in bins of 0.005 meV, on up to eight randomly shifted k-meshes.", "BoltzTraP2 interpolated the bands from 613 k-points that symmetry leaves distinct, and misses further points near the edges by about 1 meV. The crystal's lattice planes lie up to 9.0 Å apart, so each k-point near a band edge was put on a line of 12 across the zone, at right angles to those planes. As a check, the sums were repeated with lines of half as many, and with a Fourier series that is smoother from one line to the next, each time with other random shifts. That changes the given tables of Seebeck coefficients and conductivities by 2% or less, with a coefficient's size taken as at least 86 μV/K and at most 500. The values along an axis are null wherever it conducts under 2% as well as the best, since the fit's errors of a few meV can exceed the bands' own dispersion along it.", "The undoped values hang on the gap, and the coefficient above all on the assumption that electrons and holes have the same relaxation time. At 900 K they hold only for a perfect crystal, since a real one's defects can outnumber so few carriers. At 300 and 600 K so few carriers cross the gap that they aren't given.", "The values without an axis are for grains of all orientations side by side. It can conduct under 5% as well along c as it does at best, so the coefficient there is of little use.", "The highest power factor is sought among the dopings of 10¹⁷ to 10²¹ per cm³ that give the coefficient the carriers' own sign, and leave the Fermi level within 0.5 eV of the gap. At 300, 600 and 900 K it is still rising at one of those limits."]}, "run_times": {"this_property": ["r²SCAN single point, 2 runs (5 atoms): 5 s (100 k-points) and 9 s (432 k-points) on 4 vCPUs (AMD EPYC).", "r²SCAN single point with band energies, 3 runs (5 atoms, 100 k-points): from 6 s (bands at 20 k-points) to 8 s (bands at 89 k-points) on 4 vCPUs (AMD EPYC), summing to 20 s.", "r²SCAN+SOC single point with band energies, 3 runs (5 atoms, 100 k-points): from 9 s (bands at 10 k-points) to 14 s (bands at 49 k-points) on 4 vCPUs (AMD EPYC), summing to 33 s.", "r²SCAN+SOC single point with band energies, 2 runs (5 atoms, 100 k-points): 12 s (bands at 168 k-points) and 15 s (bands at 175 k-points) on 16 vCPUs (AMD EPYC).", "Gaussian-process model of a hybrid's correction to the bands, 3 runs: 1 s each on 4 vCPUs (AMD EPYC), summing to 3 s.", "HSE06+SOC single point with band energies, 2 runs (5 atoms, 64 k-points, light settings): 39 s (bands at 18 k-points) and 49 s (bands at 22 k-points) on 16 vCPUs (AMD EPYC).", "r²SCAN+SOC single point with band energies, 2 runs (5 atoms, 100 k-points, bands at 123 k-points): 15 to 16 s each on 16 vCPUs (Intel Xeon).", "BoltzTraP2, band interpolation and Boltzmann transport, 3 runs (5 atoms, 4 bands): from 11 s to 15 s (both of those: 613 irreducible k-points) on 4 vCPUs (AMD EPYC), summing to 38 s.", "BoltzTraP2, band interpolation and search for valleys (5 atoms, 4 bands, 373 irreducible k-points): 9 s on 4 vCPUs (AMD EPYC).", "Together these used 47 vCPU-minutes."]}}